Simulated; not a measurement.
{"formula": "Na2Cu2ZrS4", "space_group": "C2/m", "property": "dielectric response", "method": {"name": "r²SCAN perturbation theory, at 0 K", "program": "dft", "known_error": "In our tests against measurements, in r²SCAN, electronic permittivities were typically 5% off (81 crystals)."}, "notes": ["The remaining notes are on the crystal's structure and ground state.", "r²SCAN puts Cu's and Ag's filled d levels too high, so such a compound's gap is typically 0.6 to 1.1 eV too narrow, and can close."], "caution": "Some of these results are doubtful; see the notes after them.", "structure": {"cell": {"a": 13.676, "b": 3.728, "c": 7.068, "beta": 112.45}, "sites": [["Na", "4i", 0.138, 0, 0.5591], ["Cu", "4i", 0.32, 0, 0.0116], ["Zr", "2a", 0, 0, 0], ["S", "4i", 0.2045, 0, 0.2008], ["S", "4i", 0.4891, 0, 0.2469]], "relaxed_in": "r²SCAN", "starting_structure": "a calculated one from the Materials Project"}, "values": {"static_permittivity": null, "electronic_permittivity": null, "ionic_permittivity": null, "refractive_index": null, "principal_refractive_indices": null, "birefringence": null, "reflectance_below_the_gap": null, "electronic_polarisability_Å3_per_formula_unit": null, "static_permittivity_tensor": null, "electronic_permittivity_tensor": null, "born_charges_e": null, "infrared_active_frequencies_cm-1": null, "permittivity_that_each_adds": null, "other_optical_frequencies_cm-1": null, "highest_polar_longitudinal_frequency_cm-1": null}, "ground_state": {"method": "r²SCAN", "program": "dft", "energy_above_hull_meV_per_atom": 1, "magnetic_order": "none"}, "notes_on_the_results": {"notes": ["The k-mesh may be coarse for the vibrations. It wasn't refined further, since a small error in their forces would change the static permittivity by under 4%.", "The numbers that follow are only as calculated, and are too unsure to count as results. In r²SCAN the least direct gap is only 0.11 eV, under our limit of 0.3 eV, below which the response to a field may not be converged.", "Electronic permittivity ε∞, with the ions held: 8.78 along b, and from 5.36 to 9.14 in the plane of a and c, with a mean of 7.76. Well below the gap and above the vibrations, the mean gives a refractive index of 2.786, and the birefringence is 0.709. The least direct gap is only 0.11 eV in r²SCAN, whose gaps are usually too narrow, so the electronic permittivity and the figures that grow with it may be too large. In our tests r²SCAN's ε∞ was 7% above measurement in GaAs, but 29% in Cu₂O, whose band edge has d states.", "Born charges in e, as means over directions: Na +1.37 (principal values +1.14, +1.20 and +1.76), Cu +0.35 (principal values +0.12, +0.44 and +0.49), Zr +5.79 (principal values +2.52, +7.26 and +7.58), S1 −2.09 (principal values −3.41, −1.56 and −1.30), S2 −2.52 (principal values −3.81, −2.22 and −1.52).", "Static permittivity, with the ions free and the cell held: 35.1 along b, and from 12.7 to 27.7 in the plane of a and c, with a mean of 25.2. Of the 17.4 that the ions add to the mean permittivity, 7.05 comes from the vibration at 152 cm⁻¹ (kinetic energy 70% S and 20% Zr), 2.38 from that at 195 cm⁻¹ (63% S and 19% Na) and 2.07 from that at 100 cm⁻¹ (33% Cu, 30% Zr and 28% S). The lowest vibration that adds 0.1 or more is at 66 cm⁻¹ (47% Zr, 41% Cu and 12% S), and adds 1.49. The polar vibrations' mean frequency, weighted by what each adds and taken over inverse squares, is 120 cm⁻¹.", "Optical vibrations at Γ, without the longitudinal shift, run from 66 to 334 cm⁻¹, and number 24. The lowest optical vibration's kinetic energy is 47% Zr, 41% Cu and 12% S, and the highest one's 97% S. With the field that a long polar wave brings, the polar vibrations reach 325 cm⁻¹ at most, so the highest frequency is still the 334 of one that isn't polar."]}, "run_times": {"this_property": ["r²SCAN DFPT Γ-point phonons, permittivity and Born charges with their ground state (9 atoms, 240 k-points, 360-point k-mesh for the density and further k-points of its own for the field's response): 1.8 min on 16 vCPUs (AMD EPYC)."]}}